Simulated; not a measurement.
{"formula": "Gd2H2ICl3", "space_group": "P3m1", "property": "magnetic ordering temperature, exchange couplings and magnons", "method": {"name": "r²SCAN+rVV10 fit to collinear orders' energies, with a classical Monte Carlo", "program": "The DFT code and UppASD 6.0.2", "known_error": "Our tests had too few crystals with such spins to give its error."}, "notes": ["These values belong to the calculated collinear order, which may well not be the real one, and another order would have others.", "The couplings are from the energies of collinear orders, with the relaxed crystal held. 15 runs were made, in cells of up to 32 atoms. The k-meshes have 12 to 72 points.", "The model leaves out anisotropy, which can hold a collinear order against a small gain.", "The Curie–Weiss temperature is much rougher than an ordering temperature, and can have the wrong sign where couplings compete.", "A coupling's neighbours are the number of such pairs that an atom of its first site has, on average.", "With the same couplings, quantum spins S would have mean-field and Curie–Weiss temperatures (S + 1)/S times as large as these classical ones.", "The model leaves out the spins' dipolar energy, which matters where they order at a few kelvin.", "An element's sites are numbered as they come in the structure.", "The values leave out spin–orbit coupling.", "The remaining notes are on the crystal's structure and ground state.", "The gap of a halide in r²SCAN+rVV10 is typically 25 to 35% too narrow, by our tests.", "With spin–orbit coupling a gap in r²SCAN+rVV10 is usually too narrow, so it needn't be nearer the real one than the gap without.", "r²SCAN+rVV10 can choose the wrong magnetic order, or give one to a crystal that really has none."], "caution": "Some of these results are doubtful; see the notes after them.", "structure": {"cell": {"a": 3.849, "c": 13.543}, "sites": [["Gd", "1a", 0, 0, 0], ["Gd", "1a", 0, 0, 0.4702], ["H", "1b", "1/3", "2/3", 0.4705], ["H", "1c", "2/3", "1/3", 0.9957], ["I", "1b", "1/3", "2/3", 0.8384], ["Cl", "1b", "1/3", "2/3", 0.1267], ["Cl", "1c", "2/3", "1/3", 0.3422], ["Cl", "1c", "2/3", "1/3", 0.5987]], "relaxed_in": "r²SCAN+rVV10", "starting_structure": "a calculated one from the Open Quantum Materials Database"}, "values": {"neel_temperature_K": null, "mean_field_temperature_K": null, "curie_weiss_temperature_K": -19, "model_keeps_the_order": false, "magnon_bandwidth_meV": null, "mean_spins_with_what_they_induce_μB": {"Gd1": 7.0, "Gd2": 7.0}, "chief_couplings": [{"pair": "Gd1–Gd1", "distance_Å": 3.85, "neighbours": 6, "spins": "67% opposed", "J_meV": -0.83}, {"pair": "Gd1–Gd1", "distance_Å": 6.67, "neighbours": 6, "spins": "67% opposed", "J_meV": 0.04}, {"pair": "Gd2–Gd2", "distance_Å": 3.85, "neighbours": 6, "spins": "67% opposed", "J_meV": -0.86}, {"pair": "Gd1–Gd2", "distance_Å": 7.18, "neighbours": 1, "spins": "parallel", "J_meV": -0.02}]}, "ground_state": {"method": "r²SCAN+rVV10", "program": "dft", "energy_above_hull_meV_per_atom": 10, "magnetic_order": "antiferromagnetic"}, "notes_on_the_results": {"notes": ["They are fitted to E = −Σ J e·e over pairs of unit vectors, so a positive J favours parallel spins. There are 7 couplings, out to 7.4 Å, which take in those of longer bonds. Of the couplings, 3 are too small to tell from none, and taken as none. The fit misses the energies by 0.01 meV per spin, where those energies span 3.4 meV per spin.", "All of one atom's couplings add up to: Gd1 +1.57, Gd2 +1.70 meV. In such a sum each counts as positive where it favours this order. In the model, parallel spins lie 3.3 meV per spin above this order, with the structure held.", "Cooled in UppASD, the model ends in a spiral or canted state, 0.51 meV per spin below this order. That gain is 38.3% of the cooled state's energy. In that state the Gd2–Gd2 pairs at 3.85 Å that are parallel in this order have a mean cosine of −0.50, and the Gd1–Gd1 pairs at 3.85 Å that are parallel in this order have a mean cosine of −0.50.", "In a classical Monte Carlo (UppASD) the cooled state orders at 3.5 K, against 10 K in mean field. Since that state isn't the collinear order that was calculated, neither of its temperatures is given as a value. In one direction its order has next to no stiffness, since its layers or chains are hardly coupled or since couplings cancel, and a lone layer or chain of such spins never quite orders. So the Monte Carlo's figure is only an estimate: the temperature at which the order spreads across the finite sample that was simulated, or across one of its layers. Whether and where the real crystal orders would depend on its anisotropy and on quantum fluctuations, which are left out."]}, "run_times": {"this_property": ["r²SCAN+rVV10 single point, 9 runs (spin-polarised): from 18 s (8 atoms, 72 k-points) to 44 s (16 atoms, 24 k-points) on 4 vCPUs (Intel Xeon), summing to 4.4 min.", "r²SCAN+rVV10 single point, 6 runs (32 atoms, 12 k-points, spin-polarised): 7 to 40 s each on 16 vCPUs, summing to 1.9 min.", "UppASD, classical Heisenberg Monte Carlo temperature scan with the model's ground state (4 spins and 20 couplings per cell, supercells of some thousands of spins): 23 s on 16 vCPUs (Intel Xeon).", "Together these used 53 vCPU-minutes."]}}